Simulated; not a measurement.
{"formula": "Ni3Cr10O18", "space_group": "P-3", "property": "electric field gradients and quadrupole couplings", "method": {"name": "r²SCAN+U (U = 2.4 eV on Ni and 1 eV on Cr)", "program": "our DFT code", "known_error": "In our tests on 74 crystals, none a known magnet or with a U, 83 quadrupole couplings lay typically 10% from the measured ones, but small ones can be far off, and in four salts with nearly degenerate d orbitals Fe's Mössbauer splittings were mostly 1.6 to 3 times too large."}, "notes": ["The gradients are for atoms at rest. Vzz is the tensor's principal value of largest size. A coupling is the size of eQVzz/h, for the isotope's tabulated quadrupole moment Q (Stone, IAEA, INDC(NDS)-0833, 2021). A site's number counts its element's sites in the structure's order.", "The gradients are those of the magnetic state, whose order, uneven filling of the orbitals or slight distortion can give a site a gradient or an asymmetry that the structure's symmetry forbids. Where it makes a site's atoms differ, the largest is given. An NQR line leaves out the hyperfine field of that order, which would split it.", "The remaining notes are on the crystal's structure and ground state.", "In our tests on oxides, the gap in r²SCAN with a U missed measured ones by 0.5 eV on average, and was about as often too wide as too narrow.", "r²SCAN+U can choose the wrong magnetic order, or give one to a crystal that really has none."], "caution": "Some of these results are doubtful; see the notes after them.", "values": {"sites": {"Ni1": {"Vzz_1e21_V_per_m2": -0.62, "asymmetry": 0.0, "isotope": "61Ni", "quadrupole_coupling_size_MHz": 2.44, "highest_NQR_line_MHz": 1.22}, "Ni2": {"Vzz_1e21_V_per_m2": 0.47, "asymmetry": 0.0, "isotope": "61Ni", "quadrupole_coupling_size_MHz": 1.83, "highest_NQR_line_MHz": 0.913}, "Cr1": {"Vzz_1e21_V_per_m2": -1.05, "asymmetry": 0.0, "isotope": "53Cr", "quadrupole_coupling_size_MHz": 3.81, "highest_NQR_line_MHz": 1.91}, "Cr2": {"Vzz_1e21_V_per_m2": 0.168, "asymmetry": 0.0, "isotope": "53Cr", "quadrupole_coupling_size_MHz": 0.609, "highest_NQR_line_MHz": 0.304}, "Cr3": {"Vzz_1e21_V_per_m2": -0.085, "asymmetry": 0.0, "isotope": "53Cr", "quadrupole_coupling_size_MHz": 0.307, "highest_NQR_line_MHz": 0.153}, "Cr4": {"Vzz_1e21_V_per_m2": 0.0}, "Cr5": {"Vzz_1e21_V_per_m2": -0.6, "asymmetry": 0.0, "isotope": "53Cr", "quadrupole_coupling_size_MHz": 2.19, "highest_NQR_line_MHz": 1.09}, "O1": {"Vzz_1e21_V_per_m2": -4.71, "asymmetry": 0.27, "Vzz_axis": "at 64° to its shortest bond (to Cr)", "isotope": "17O", "quadrupole_coupling_size_MHz": 2.92, "highest_NQR_line_MHz": 0.863}, "O2": {"Vzz_1e21_V_per_m2": -4.23, "asymmetry": 0.26, "Vzz_axis": "at 79° to its shortest bond (to Cr)", "isotope": "17O", "quadrupole_coupling_size_MHz": 2.62, "highest_NQR_line_MHz": 0.776}, "O3": {"Vzz_1e21_V_per_m2": -4.09, "asymmetry": 0.41, "Vzz_axis": "at 76° to its shortest bond (to Cr)", "isotope": "17O", "quadrupole_coupling_size_MHz": 2.53, "highest_NQR_line_MHz": 0.737}}}, "structure": {"cell": {"a": 4.965, "c": 14.051}, "sites": [["Ni", "1a", 0, 0, 0], ["Ni", "2d", "1/3", "2/3", 0.02], ["Cr", "2c", 0, 0, 0.1719], ["Cr", "2c", 0, 0, 0.3529], ["Cr", "2d", "1/3", "2/3", 0.3241], ["Cr", "2d", "1/3", "2/3", 0.514], ["Cr", "2d", "1/3", "2/3", 0.8208], ["O", "6g", 0.005, 0.315, 0.7426], ["O", "6g", 0.0305, 0.6872, 0.9114], ["O", "6g", 0.0287, 0.3602, 0.4194]], "relaxed_in": "r²SCAN+U (U = 2.4 eV on Ni and 1 eV on Cr)", "starting_structure": "a calculated one from the Open Quantum Materials Database"}, "ground_state": {"method": "r²SCAN+U", "program": "our DFT code", "energy_above_hull_meV_per_atom": 51, "magnetic_order": "antiferromagnetic"}, "notes_on_the_results": {"notes": ["By Löwdin's projections, O1's p orbital along the axis of Vzz holds 1.75 electrons, and the two across it 1.65 each on average; O2's p orbital along the axis of Vzz holds 1.79 electrons, and the two across it 1.68 each on average; O3's p orbital along the axis of Vzz holds 1.74 electrons, and the two across it 1.65 each on average. These counts move charge from anions to cations, so they compare only between sites with like neighbours, and to about 0.03 electron. In our tests an imbalance of under 0.2 electron followed the gradient poorly.", "At Cr4, Vzz is under 0.005 in size, and is counted as zero.", "The gradient at Ni1 and Ni2 is less sure than the known error says. In our repeats of gradients over 0.3 × 10²¹ V/m² that passed our other checks, our DFT code's and VASP's sizes differed by over a quarter at 17 of 48 sites of Ni and 12 of 44 of Ir, against 4% of all others."]}, "run_times": {"this_property": ["Our DFT code, r²SCAN+U single point with electric field gradients (62 atoms, 75 k-points, spin-polarised): 3.2 min on 16 vCPUs (Intel Xeon).", "Our DFT code, r²SCAN+U single point (62 atoms, 75 k-points, spin-polarised): 90 s on 16 vCPUs (AMD EPYC).", "Together these used 75 vCPU-minutes."]}}